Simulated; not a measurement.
{"formula": "Rb2Hg3S4", "space_group": "Ibam", "property": "doping limits", "method": {"name": "r²SCAN+rVV10 supercells of the charged native defects, at one k-point, corrected for their size, and set against HSE06's band edges", "program": "VASP 6.6.1, with our DFT code for the band edges and the permittivity, and pydefect 0.10.1 for the correction", "known_error": "Where two crystals' limits differed by 0.75 eV or more, the one with the lower value had reached the higher measured carrier density in 26 of 26 p-type pairs, mostly against three oxides, and 36 of 47 n-type ones, and in wide gaps the limits can be too hopeful by 0.7 eV or more."}, "notes": ["The limits are from vacancies of Rb, Hg and S; interstitial Rb, Hg and S; the antisites S on Rb, S on Hg, Rb on S, Hg on S, Hg on Rb and Rb on Hg. Net charges are in brackets, with any spin. With its electrons paired, each is taken at its usual charges, or, if it has none, at growing charges of both signs, up to one that is too great for it, and beyond 4 only as far as its ions' full charges lead. Unpaired electrons are tried where one of those states has a level for them. A listed state needn't be the defect's stable one anywhere in the gap, and at a high charge may include carriers that the host traps beside it. The supercell has 54 atoms, and its images lie 11.3 Å apart. There, at one mean-value k-point, away from Γ, VASP relaxed 57 defect structures with PBEsol, and then, with r²SCAN+rVV10, each defect's best at each charge that it held. A relaxation stops, often at its first step in the second functional, once it is predicted to gain under 4 meV more in the first or 8 meV in the second, and that gain is counted. One that runs out of steps may have up to 50 meV left. The size correction (after Kumagai and Oba) uses a static permittivity of 9 to 28 by axis.", "A limit is the Fermi level at which the first of these native defects costs nothing, and says nothing of whether a dopant dissolves or is shallow.", "The remaining notes are on the crystal's structure and ground state.", "The gap in r²SCAN+rVV10 is typically 20 to 30% too narrow, by our tests."], "caution": "Some of these results are doubtful; see the notes after them.", "structure": {"cell": {"a": 6.2, "b": 11.28, "c": 14.029}, "sites": [["Rb", "8j", 0.2379, 0.3797, 0], ["Hg", "4a", 0, 0, 0.25], ["Hg", "8g", 0, 0.3435, 0.25], ["S", "16k", 0.2256, 0.1316, 0.1354]], "relaxed_in": "r²SCAN+rVV10", "starting_structure": "a calculated one from the Open Quantum Materials Database"}, "values": {"host_band_gap_eV": 2.73, "p_type_limit_above_valence_band_eV": null, "n_type_limit_below_conduction_band_eV": 0.58, "growth_for_these_limits": "the best for each doping"}, "ground_state": {"method": "r²SCAN+rVV10", "program": "our DFT code", "energy_above_hull_meV_per_atom": 0, "magnetic_order": "none"}, "notes_on_the_results": {"notes": ["Aligned by the mean electrostatic potential, HSE06's valence-band top lies 0.39 eV below r²SCAN+rVV10's, and its conduction-band bottom 0.24 eV above r²SCAN+rVV10's, whose gap is 2.11 eV with the supercell's settings. These values leave out spin–orbit coupling, which hardly changes the ground state's gap. The chemical potentials are bounded by the crystal's competing phases, calculated in our DFT code with r²SCAN+rVV10 at 0 K. Any lower form of its own formula is ignored.", "p-type limit: not settled, since the whole cell rearranged around S on Hg (4+), S on Hg (+) and one form of Hg on Rb (+), which might pin first. The structures that did settle put it at 0.38 eV or more, counted from the valence-band top into the gap. With the Fermi level at that value, the S vacancy (2+) costs nothing. This is with chemical potentials, counted from the elements at 0 K, of −2.45 eV for Rb, −0.43 eV for Hg and −0.05 eV for S, in equilibrium with solid HgS from the Materials Project and solid Rb₂S₅ from the Materials Project.", "In that growth, with the Fermi level at the valence-band top, the formation energies, in the order in which the donors would pin it, are −0.75 eV for the S vacancy (2+), −0.62 eV for interstitial Hg (2+), −0.57 eV for Hg on S (2+), −0.55 eV for S on Hg (2+), −0.17 eV for S on Rb (+), −0.49 eV for Rb on S (3+), −0.05 eV for S on Rb (2+, spin 1/2), 0.29 eV for Hg on Rb (+), 1.03 eV for Rb on S (2+, spin 1/2), 0.56 eV for the S vacancy (+, spin 1/2), 1.11 eV for Hg on S (+, spin 1/2), 1.23 eV for interstitial Rb (+) and 1.79 eV for Rb on S (+). Where a defect costs more at a greater charge, by these energies it never takes that charge with the Fermi level in the gap. Around the S vacancy (2+), one Hg atom nearby moves 1.2 Å away from the site, and then has 3 S at 2.38 to 2.56 Å, while one other Hg atom moves 0.6 Å away from the site.", "n-type limit: 0.58 eV, counted from the conduction-band bottom into the gap. With the Fermi level there, the Hg vacancy (2−) costs nothing. This is in the growth that favours n-type doping most, with chemical potentials, counted from the elements at 0 K, of −1.85 eV for Rb, 0.00 eV for Hg and −0.68 eV for S, in equilibrium with elemental Hg and solid Rb₂HgS₂ from our own calculations.", "In that growth, with the Fermi level at the conduction-band bottom, the formation energies, in the order in which the acceptors would pin it, are −1.16 eV for the Hg vacancy (2−), −0.22 eV for the Rb vacancy (−), −0.42 eV for the S vacancy (2−), −0.09 eV for Rb on Hg (−), −0.05 eV for S on Rb (3−), 0.35 eV for Hg on S (4−), 0.78 eV for Hg on S (3−, spin 1/2), 0.63 eV for Hg on S (2−), 0.41 eV for the S vacancy (−, spin 1/2), 0.83 eV for S on Rb (2−, spin 1/2), 1.01 eV for interstitial S (2−), 0.78 eV for the Hg vacancy (−, spin 1/2), 0.97 eV for S on Rb (−), 1.21 eV for Hg on S (−, spin 1/2), 1.76 eV for interstitial S (−, spin 1/2) and 2.29 eV for Rb on S (−). Where a defect costs more at a greater charge, by these energies it never takes that charge with the Fermi level in the gap. For Rb on S (3−) there is only a rough estimate from PBEsol, by which it would pin the Fermi level later. Around the Hg vacancy (2−), its 2 nearest S (at first 2.36 Å away) move about 0.1 Å outwards.", "HSE06 often falls short in a gap this wide. DD-RSH-CAM, a hybrid whose exact exchange follows the crystal's screening in r²SCAN, puts the band edges 3.4 eV apart, by our DFT code and without spin–orbit coupling. With its edges in place of HSE06's, the same defects would give an n-type limit of 0.85 eV. In our tests on four oxides and nitrides, published n-type limits lay within about 0.2 eV of DD-RSH-CAM's, and three p-type ones between the two hybrids'.", "S on Rb (3+), Hg on S (4+) and Hg on S (3+) are left out, since each doesn't hold that charge here, and takes electrons from the valence band or from distant atoms. Whether a defect holds a charge was tested only in PBEsol or r²SCAN, so a state that is left out might be held with the Fermi level between r²SCAN's band edge and HSE06's. A hole or an electron in a wide orbital that is made of a band's own states is taken to move with that band's edge from r²SCAN to HSE06. The formation energies above include that change, which is 0.39 eV for S on Rb (2+, spin 1/2)."]}, "run_times": {"this_property": ["Our DFT code, r²SCAN single point, 2 runs (18 atoms): 13 s (24 k-points) and 29 s (80 k-points) on 4 vCPUs (Intel Xeon).", "Our DFT code, r²SCAN single point with band energies, 2 runs (18 atoms, 24 k-points): 11 s (bands at 33 k-points) and 16 s (bands at 59 k-points) on 16 vCPUs (Intel Xeon).", "Our DFT code, r²SCAN single point with band energies (18 atoms, 45 k-points, bands at 4 k-points): 19 s on 4 vCPUs (Intel Xeon).", "Our DFT code, HSE06 single point with band energies (18 atoms, 24 k-points, bands at 2 k-points): 3.3 min on 16 vCPUs (Intel Xeon).", "Our DFT code, r²SCAN DFPT Γ-point phonons, permittivity and Born charges with their ground state (18 atoms, 45 k-points, further k-points of its own for the field's response): 2.4 min on 16 vCPUs (Intel Xeon).", "pydefect, finite-size charge corrections, 86 runs: 1 to 4 s each on 4 vCPUs, summing to 3.4 min.", "Our DFT code, r²SCAN DFPT permittivity and Born charges with their ground state (18 atoms, 45 k-points, further k-points of its own for the field's response): 66 s on 16 vCPUs (Intel Xeon).", "Our DFT code, RPA@r²SCAN dielectric matrix at one q-point with its ground state (18 atoms, 3 k-points, 2,047 empty bands, 150 eV screening cutoff): 3.7 min on 16 vCPUs (Intel Xeon).", "Our DFT code, DD-RSH-CAM single point (18 atoms, 24 k-points): 3.9 min on 16 vCPUs (Intel Xeon).", "Our DFT code, DD-RSH-CAM's screened stand-in single point with band energies (18 atoms, 24 k-points, bands at 2 k-points): 5.4 min on 16 vCPUs (Intel Xeon).", "Its runs, timed or not, include those on the perfect crystal, and any on an element, but not those behind its hull of competing phases."]}}